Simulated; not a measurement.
{"formula": "MoSe2", "space_group": "R3m", "property": "infrared spectrum", "method": {"name": "r²SCAN+rVV10, from the harmonic vibrations at Γ and the Born charges, with the response to a field in r²SCAN", "program": "dft", "known_error": "In our tests of r²SCAN on 200 measured infrared and Raman lines of 41 crystals, half of the frequencies were within 1.6% and nine in ten within 7%, soft ones worst, but no intensity was compared with a measurement."}, "notes": ["By symmetry, the optical modes are 2A1 + 2E, seen in both Raman and infrared spectra.", "The lines are at their harmonic, transverse frequencies. Stability away from Γ wasn't calculated. Intensities are areas, averaged over directions and for a mole of the formula as it's written. A relative one has the largest as 100. Brackets give the direction of the field that is absorbed. Only the main shares of the kinetic energy are given. A line with no motion named may still stretch bonds."], "caution": "The crystal's structure or ground state is in some doubt; see the notes after the results.", "values": {"infrared_active_lines": 4, "strongest_line_cm-1": 287, "its_intensity_km_per_mol": 83.2, "total_intensity_km_per_mol": 93.6, "highest_polar_longitudinal_frequency_cm-1": 354, "lines": [{"frequency_cm-1": 170, "symmetry": "E (⊥ c)", "relative_intensity": 0, "raman_active": true, "kinetic_energy": "Se 100%"}, {"frequency_cm-1": 248, "symmetry": "A1 (∥ c)", "relative_intensity": 0, "raman_active": true, "kinetic_energy": "Se 100%"}, {"frequency_cm-1": 287, "symmetry": "E (⊥ c)", "relative_intensity": 100, "raman_active": true, "kinetic_energy": "Mo 62%, Se 38%", "motion": "stretches Mo–Se"}, {"frequency_cm-1": 352, "symmetry": "A1 (∥ c)", "relative_intensity": 12, "raman_active": true, "kinetic_energy": "Mo 62%, Se 38%", "motion": "stretches Mo–Se"}]}, "structure": {"cell": {"a": 3.308, "c": 19.604}, "sites": [["Mo", "3a", 0, 0, 0], ["Se", "3a", 0, 0, 0.2489], ["Se", "3a", 0, 0, 0.4178]], "relaxed_in": "r²SCAN+rVV10", "starting_structure": "a calculated one from the Open Quantum Materials Database"}, "ground_state": {"method": "r²SCAN+rVV10", "program": "dft", "energy_above_hull_meV_per_atom": 0, "magnetic_order": "none"}, "notes_on_the_results": {"notes": ["The Born charges, as means over directions and each element's atoms, are −1.33 for Mo and 0.66 for Se.", "The remaining notes are on the crystal's structure and ground state.", "At its size, the gap in r²SCAN+rVV10 is typically 20 to 40% too narrow, by our tests, and can be under half the real one."]}, "run_times": {"this_property": ["r²SCAN+rVV10 finite-difference Γ-point phonons with their ground state (3 atoms, 256 k-points): 60 s on 4 vCPUs (AMD EPYC).", "r²SCAN DFPT permittivity and Born charges with their ground state (3 atoms, 256 k-points, 256-point k-mesh for the field's response in a reduced basis): 84 s on 4 vCPUs (AMD EPYC).", "Together these used 9.6 vCPU-minutes."]}}